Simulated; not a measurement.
{"fragment": "CH3NCH2", "formula": "C2H5N", "covered_by": "Al*, 24 in the cell, or 17.2 a nm²", "face": "Al₃Ta(110)", "about": "Part of a network of reactions for the thermal atomic layer deposition of Al3Ta on itself. The slab was cut from the crystal at rev-vdW-DF2's lattice (a = 3.846, c = 8.550 Å), and is 8.1 Å thick, with its lowest 57% of atoms held and Al outermost. In rev-vdW-DF2 it had the lowest surface energy of 23 endings of 9 low-index faces that aren't polar, each in its smallest cell, at chemical potentials midway between those of the film's equilibria with its two neighbouring solids. In rev-vdW-DF2's tests of this slab with Cl, CO and an adatom, a finer k-mesh than the energies' moved an energy of adsorption by up to 0.01 eV (0.7%), a wider cell (where the site was the same) by 0.01 eV (0.6%), and more held layers by 0.04 eV (2.3%), where the percentages are of those energies' mean size.", "method": "Plane-wave PAW DFT in our DFT code. rev-vdW-DF2 made the structures and vibrations, from starts that learned potentials proposed, and r²SCAN+rVV10, optB88-vdW and RPBE are single points on those structures. optB88-vdW is close kin to rev-vdW-DF2, so their agreement shows little. RPBE has no dispersion, so it binds large fragments too weakly, to the slab and to each other. A star marks what is adsorbed. Energies are electronic, with no zero-point energy unless they say so. PET-MAD ran with D3 dispersion. The slab is Al66Ta18, with its lowest 48 atoms held, in a cell of 1.40 nm² by 27.5 Å, with a dipole correction. Its k-mesh is 2×2 shifted for structures and 3×3 for energies, which are extrapolated from a Gaussian smearing of 0.2 eV. Each energy had a search for lower electronic states. rev-vdW-DF2's also tested for a magnet, and the other methods have spin only where it found one. In a bond or a structure the slab's atoms are marked (s) and the layer's (l), and z is from the slab's highest atom under the layer alone. Atoms count as bonded within 1.22 times the sum of their covalent radii plus 0.1 Å, and hollows of different stacking aren't told apart. Wavenumbers are with the slab held still, so by the reduced mass the stretch of a bond to one of its atoms is too low, by up to about half where that atom is much the lighter. The layer is held still too, so the stretch of a heavy atom's bond to one of its light atoms can be several times too low. The layer serves as the surface. Its atoms stay near their places in the lowest arrangement found in which all touch the slab, and none of the slab's moves by over about 1.8 Å. Each energy is taken against that layer alone. Whatever the equation names is added to the whole layer. Whether such a layer would form, or last at a process's temperature, isn't tested here.", "the_layer_alone_in_rev-vdW-DF2": {"copies_by_their_bonds": {"Al to 1 Al": 12, "Al to 5 Al": 6, "Al to 4 Al and 1 Ta": 6}, "contacts_of_bonding_length_between_copies": {"Al–Al": 72}}, "known_errors": ["Against 9 binding energies of H, O and small molecules on Ru, Rh and Ir, derived from measurements, the mean absolute error was 0.33 eV (29% of the mean size) in rev-vdW-DF2, 0.49 (43%) in r²SCAN+rVV10, 0.33 (29%) in optB88-vdW and 0.29 (25%) in RPBE. In rev-vdW-DF2, all of them were too strong. RPBE's error is mostly that of NH₃ and two alkanes, which it binds too weakly or not at all. In rev-vdW-DF2, 7 differences between them of over 0.2 eV (0.61 on average) were 25% off, and 100% had the right sign. So rev-vdW-DF2 missed our pass mark (0.2 eV and 25%, with differences under 50% off and 85% right in sign). Trends between faces are barely tested. No measured case had a halogen, a precursor or a large ligand, or was on Mo or a compound.", "That check is of clean faces. Among spectators only two values were checked, water's binding among O on Ru and CO's barrier to burning among O on Rh (with 0.44 of a layer, against the measured 0.5), and the mean absolute error was 0.18 eV (20% of the mean size) in rev-vdW-DF2, 0.33 (37%) in r²SCAN+rVV10, 0.18 (21%) in optB88-vdW and 0.27 (30%) in RPBE. These are too few for a pass.", "A lower arrangement may exist. A fragment that is no step's reactant has seldom had such a start.", "Of 161 random states and tops on covered faces, a search twice as long from another seed found one lower by over 0.1 eV for 29 (18%), by 1.12 eV at most, and only a higher one for 25. It found one for 1 of the 2 that had none.", "In 14 random cases with no spin in the narrower cells, VASP's r²SCAN+rVV10 gave the saddles' heights over their two ends within 0.008 eV of this program's on average (1.0% of their mean size), and 0.04 eV at worst."], "search": "The learned potential PET-MAD relaxed 112 starts, and then 64 changes to the lowest. Another learned potential relaxed the lowest again, with more starts. DFT relaxed 4 of the proposed structures.", "reaction": "CH3NCH2(g) → CH3NCH2*", "its_energy_eV": {"covered": {"rev-vdW-DF2": -1.65, "r²SCAN+rVV10": -1.76, "optB88-vdW": -1.78, "RPBE": -0.71, "range": "1.07 eV, 73% of their mean size (0.13 eV without RPBE)", "signs": "agree"}, "clean": {"rev-vdW-DF2": -1.58, "r²SCAN+rVV10": -1.65, "optB88-vdW": -1.6, "RPBE": -0.66}}, "rise_from_the_clean_face_eV": {"rev-vdW-DF2": -0.07, "r²SCAN+rVV10": -0.1, "optB88-vdW": -0.18, "RPBE": -0.05, "range": "0.13 eV, of values near zero (0.11 eV without RPBE)", "signs": "agree"}, "in_rev-vdW-DF2": {"bonded": "C to 1 Al; N to 2 Al", "bonded_on_the_clean_face": "C to 1 Ta; N to 2 Al", "bonds_to_the_slab_Å": {"C1–Al(l)": [2.01], "N4–Al(l)": [1.95, 2.0]}, "own_bonds_Å": {"C1–H2": 1.11, "C1–H3": 1.11, "C1–N4": 1.49, "N4–C5": 1.48, "C5–H6": 1.1, "C5–H7": 1.1, "C5–H8": 1.1}, "bader_charge_e": "not given, as its basins were doubtful", "work_function_eV": {"the_layer_alone": 4.35, "with_it": 4.07}, "structure_Å": "C1 0.00 0.00 4.54; H2 -0.26 -0.85 5.20; H3 0.62 0.70 5.14; N4 -1.22 0.69 4.06; C5 -2.02 1.29 5.16; H6 -2.32 0.51 5.88; H7 -1.41 2.05 5.69; H8 -2.92 1.78 4.76; Al(l) 1.00 -0.52 2.88; Al(l) -0.73 1.86 2.51; Al(l) -2.21 -0.42 2.80"}, "doubts": ["Some of these results are doubtful; see the notes after them."], "notes_on_the_results": {"doubts": ["CH3NCH2* moves an atom of the slab or the layer by 0.82 Å, so it doesn't simply lie on the face as that was cut."]}, "run_times": ["a search for a fragment's layers with the learned potential PET-MAD (114 atoms): 2,377 s on 16 vCPUs (AMD EPYC).", "anneals by molecular dynamics, and relaxations with a learned potential, and not DFT (108 atoms): 143 s on one shared H100.", "relaxations with a learned potential, and not DFT, 2 runs (108 to 116 atoms): 1 to 22 s each on one shared H100.", "rev-vdW-DF2 relaxation of a slab in our DFT code, 6 runs (108 to 116 atoms): 69 to 348 s each on 16 vCPUs (AMD EPYC, Intel Xeon).", "rev-vdW-DF2 single point on a slab in our DFT code, with a search for lower electronic states, 4 runs (108 to 116 atoms): 64 to 701 s each on 16 vCPUs (AMD EPYC, Intel Xeon).", "a search for a fragment's poses with the learned potential PET-MAD (116 atoms): 669 s on 16 vCPUs (AMD EPYC).", "r²SCAN+rVV10 single point on a slab in our DFT code, with a search for lower electronic states, 2 runs (108 to 116 atoms): 146 to 151 s each on 16 vCPUs (AMD EPYC).", "optB88-vdW single point on a slab in our DFT code, with a search for lower electronic states, 2 runs (108 to 116 atoms): 74 to 101 s each on 16 vCPUs (Intel Xeon).", "RPBE single point on a slab in our DFT code, with a search for lower electronic states, 2 runs (108 to 116 atoms): 43 to 95 s each on 16 vCPUs (AMD EPYC, Intel Xeon).", "rev-vdW-DF2 force constants of an adsorbate by finite differences in our DFT code, 2 runs (116 atoms): 641 to 831 s each on 16 vCPUs (Intel Xeon)."]}